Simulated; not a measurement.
{"formula": "SrBi2O4", "space_group": "I4_1", "property": "orbital make-up of the electronic states", "method": {"name": "r²SCAN, with Löwdin's projections of the states", "program": "our DFT code", "known_error": "In our tests on 61 crystals, our DFT code and VASP agreed within 0.05 eV on a centre and 1 point on a share nine times in ten, but another choice of orbitals often changes a share by 10 to 60% of itself, and typically moves a centre by 0.1 eV, or by 0.3 for an early metal's d and 0.7 for a metal's p."}, "notes": ["Our DFT code projects the states on free atoms' orbitals, made orthogonal by Löwdin's method, and our own script averages over energy, so counts and shares are approximate.", "A shell's centre is the mean energy of the middle 80% of its filled states, over all its element's atoms, and its marks are the means around their 10% and 90% points. Its count includes its share of the bonds, so a formally empty shell has one too.", "What a shell has below the lowest energy that is counted, as in the 2s bands of N, O and F, is left out, so its count can be short.", "Energies are from the valence-band top, and states are counted down to −12 eV, or −17 for Bi 6s. A shell may have gaps between its marks, so its centre is a mean and needn't be a level. Weight in a distant band can pull a mark far out, and the centre too.", "The shares of the highest filled and the lowest empty state are means over any states that are degenerate with them. Those within 0.3 eV can differ, since a flatter band nearby can outweigh that state.", "The rest of the states lies in shells that aren't named, such as most elements' outer s, or in no orbital, as between the atoms. Most metals' empty p shells aren't projected on, so their neighbours' counts and shares take in part of that weight.", "The empty d shell of Sr is projected on for the shares, and not for the counts.", "The d shell of Sr is wide enough to take in part of the neighbours' states, so its weight in the filled states can be too high.", "These states are calculated without spin–orbit coupling, which would split Bi 6p.", "The remaining notes are on the crystal's structure and ground state.", "With spin–orbit coupling a gap in r²SCAN is usually too narrow, so it needn't be nearer the real one than the gap without."], "caution": "The crystal's structure or ground state is in some doubt; see the notes after the results.", "structure": {"cell": {"a": 6.901, "c": 11.013}, "sites": [["Sr", "4a", 0, 0, 0], ["Bi", "8b", 0.0454, 0.2527, 0.621], ["O", "8b", -0.0065, 0.295, 0.862], ["O", "8b", 0.142, 0.3278, 0.4376]], "relaxed_in": "r²SCAN", "starting_structure": "a calculated one from the Alexandria database"}, "values": {"filled_shells": {"Bi 6s": {"electrons_per_atom": 1.6, "centre_eV": -8.37, "lower_mark_eV": -10.0, "upper_mark_eV": -0.9}, "Bi 6p": {"electrons_per_atom": 1.5, "centre_eV": -3.43, "lower_mark_eV": -4.8, "upper_mark_eV": -1.1}, "O 2p": {"electrons_per_atom": 5.1, "centre_eV": -2.28, "lower_mark_eV": -4.7, "upper_mark_eV": -0.6}}, "shares_within_0.3_eV_of_the_valence_band_top_percent": {"O 2p": 75, "Bi 6s": 14, "Bi 6p": 8, "Sr 4d": 2, "the rest": 2}, "shares_within_0.3_eV_of_the_conduction_band_bottom_percent": {"Bi 6p": 45, "Sr 4d": 15, "O 2p": 14, "Bi 6s": 5, "the rest": 21}, "shares_of_the_highest_filled_state_percent": {"O 2p": 77, "Bi 6s": 14, "Bi 6p": 6, "Sr 4d": 1, "the rest": 2}, "shares_of_the_lowest_empty_state_percent": {"Bi 6p": 43, "Sr 4d": 15, "O 2p": 11, "Bi 6s": 6, "the rest": 24}}, "ground_state": {"method": "r²SCAN", "program": "our DFT code", "energy_above_hull_meV_per_atom": 113, "magnetic_order": "none"}, "notes_on_the_results": {"notes": ["The remaining notes are on the crystal's structure and ground state.", "The crystal's relaxation moved far from the starting structure.", "The crystal lies 113 meV per atom above another structure of this formula, one from the Materials Project in space group C2/m.", "Without spin–orbit coupling, a wide gap in r²SCAN of an oxide of Bi is typically within about 10% of the measured edge of absorption."]}, "run_times": {"this_property": ["Our DFT code, r²SCAN single point with density of states, 2 runs (14 atoms, 5×5×5 k-mesh, 10×10×10 k-mesh for the density of states): 38 to 40 s each on 16 vCPUs (AMD EPYC).", "Of these, the runs added for the analysis of the shells (methods run: r²SCAN) used 10 vCPU-minutes.", "Of these, the runs added for the analysis of the band edges (methods run: r²SCAN) used 11 vCPU-minutes.", "A calculation may also rest on runs that weren't added for it."]}}